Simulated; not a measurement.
{"formula": "FeInTeO6", "space_group": "P4_2nm", "property": "lattice thermal conductivity", "of": {"temperature_K": 600}, "method": {"name": "the phonons' Boltzmann equation with three-phonon, four-phonon and isotope scattering but none by spins, and wave-like tunnelling between branches, on forces from r²SCAN+U", "program": "The DFT code, phono3py 4.13 and FourPhonon 1.3, with our own scripts for the force constants", "known_error": "In our test of r²SCAN near 300 K on 44 crystals that are bonded in three dimensions, it lay typically 13% above single crystals' measured values and 50% above polycrystals', and one in ten was off by a factor of 2. None of those was a metal or a magnet, or held hydrogen."}, "notes": ["The crystal is taken as perfectly ordered, and any mixing of its elements on one kind of site, as in a solid solution, would usually lower the conductivity, and greatly if their masses differ widely.", "The conductivity is a mean over directions, for the perfect lattice as it is at 0 K, whether or not that survives to this temperature.", "The force constants were fitted to the forces in 40 randomly displaced supercells, with Born charges found by perturbation theory with PBEsol+U, on the crystal as relaxed in that, with a U of 3.5 eV on Fe.", "The strongest bonds set the cubic forces' share, which says little of a loosely held atom.", "The carriers' medians are weighted by the heat that each mode carries, and that of the free path needn't be the product of the other two. These medians follow whichever modes still carry the heat, so more scattering can raise them.", "Branches are counted from the lowest at each wavevector.", "The phonons' mesh has 405 wavevectors, and a listed mode's share of the heat is that of all its equivalent wavevectors together. The modes nearest Γ also stand for the longer waves that the mesh misses, so their shares, and those of the lowest frequencies, depend on the mesh.", "Tunnelling between branches is in the conductivity, and is left out of the shares of the heat and of the medians.", "The heat capacity and the diffusivity too are the vibrations' alone.", "Wavevectors q are in the reciprocal axes of the conventional cell.", "The values leave out spin–orbit coupling.", "The remaining notes are on the crystal's structure and ground state.", "In our tests on oxides, the gap in r²SCAN with a U missed measured ones by 0.5 eV on average, and was about as often too wide as too narrow.", "r²SCAN+U can choose the wrong magnetic order, or give one to a crystal that really has none."], "values": {"conductivity_W_per_m_K": 6.6, "conductivity_by_axis_W_per_m_K": {"a": 6.5, "b": 6.5, "c": 6.7}, "isotopically_pure_conductivity_W_per_m_K": 6.6, "conductivity_in_100_nm_grains_W_per_m_K": 4.8, "conductivity_by_axis_within_one_100_nm_grain_W_per_m_K": {"a": 5.0, "b": 5.0, "c": 4.3}, "frequency_below_which_heat_is_carried_in_100_nm_grains_cm-1": {"50%": 92, "90%": 219}, "percent_of_heat_by_the_lowest_three_branches_in_100_nm_grains": 59, "lattice_thermal_diffusivity_mm2_per_s": 2.0, "isochoric_heat_capacity_MJ_per_m3_K": 3.28, "heat_carriers": {"median_free_path_nm": 30, "median_speed_km_per_s": 3.5, "median_lifetime_ps": 7.1, "percent_of_heat_capacity_that_carries_half_the_heat": 0.74}, "frequency_below_which_heat_is_carried_cm-1": {"50%": 75, "90%": 183}, "percent_of_heat_by_frequency_cm-1": {"0 to 50": 26, "50 to 100": 41, "100 to 150": 19, "150 to 200": 6, "200 to 250": 3, "250 to 300": 2, "over 300": 4}, "percent_of_heat_by_branch": {"1": 31, "2": 19, "3": 19, "4": 5, "5": 5, "6": 2, "7 to 54": 18}, "modes_that_carry_the_most_heat": [{"branch": 3, "at": "q = (1/9, 0, 1/5)", "equivalent_wavevectors": 8, "frequency_cm-1": 73, "speed_km_per_s": 6.8, "lifetime_ps": 10, "percent_of_heat": 4.8}, {"branch": 3, "at": "q = (0, 0, 1/5)", "equivalent_wavevectors": 2, "frequency_cm-1": 57, "speed_km_per_s": 7.8, "lifetime_ps": 26, "percent_of_heat": 4.4}, {"branch": 1, "at": "q = (1/9, 0, 0)", "equivalent_wavevectors": 4, "frequency_cm-1": 28, "speed_km_per_s": 3.5, "lifetime_ps": 54, "percent_of_heat": 4.3}, {"branch": 1, "at": "q = (1/9, 0, 1/5)", "equivalent_wavevectors": 8, "frequency_cm-1": 39, "speed_km_per_s": 3.6, "lifetime_ps": 26, "percent_of_heat": 3.5}, {"branch": 3, "at": "q = (1/9, 0, 0)", "equivalent_wavevectors": 4, "frequency_cm-1": 49, "speed_km_per_s": 6.1, "lifetime_ps": 13, "percent_of_heat": 3.1}, {"branch": 1, "at": "q = (1/9, 1/9, 1/5)", "equivalent_wavevectors": 8, "frequency_cm-1": 38, "speed_km_per_s": 3.0, "lifetime_ps": 28, "percent_of_heat": 2.3}, {"branch": 1, "at": "q = (2/9, 1/9, 1/5)", "equivalent_wavevectors": 16, "frequency_cm-1": 60, "speed_km_per_s": 3.7, "lifetime_ps": 11, "percent_of_heat": 2.3}, {"branch": 2, "at": "q = (1/9, 1/9, 1/5)", "equivalent_wavevectors": 8, "frequency_cm-1": 57, "speed_km_per_s": 4.3, "lifetime_ps": 13, "percent_of_heat": 2.2}], "heat_capacity_weighted_anharmonic_linewidth_percent_of_frequency": 2.9, "cubic_forces_at_classical_thermal_displacements_percent_of_harmonic": 19, "four_phonon_percent_of_heat_carrying_phonons_scattering": 7, "tunnelling_percent_of_conductivity": 9}, "structure": {"cell": {"a": 4.716, "c": 9.378}, "sites": [["Fe", "2a", 0, 0, 0], ["In", "2a", 0, 0, 0.3302], ["Te", "2a", 0, 0, 0.6645], ["O", "4c", 0.182, 0.182, 0.8249], ["O", "4c", 0.1966, 0.1966, 0.5135], ["O", "4c", 0.2101, 0.2101, 0.1571]], "relaxed_in": "r²SCAN+U (U = 2.5 eV on Fe)", "starting_structure": "a calculated one from the Alexandria database"}, "ground_state": {"method": "r²SCAN+U", "program": "dft", "energy_above_hull_meV_per_atom": 25, "magnetic_order": "antiferromagnetic"}, "notes_on_the_results": {"notes": ["The forces are those of the antiferromagnetic state that was calculated, at 0 K. Its spins then have less symmetry than the crystal, so the fit averages the force constants over their domains, and misses the harmonic forces by 0.9%. Heat that the spins carry is left out, and so is their scattering of phonons. That scattering would lower the lattice's part, above all where the spins are disordered. In our test at 300 K, MnF₂, MnO and MnTe, and NiO and Fe₂O₃ with a U, came out at 0.7 to 1.4 times their measured conductivities, but Cr₂O₃ at 3.4 times.", "The conductivity would be 7% higher without four-phonon scattering, and unchanged in the relaxation-time approximation.", "Our own correction for the longest sound waves, which phono3py's mesh samples poorly, gives 13% of the conductivity.", "The grains' walls are taken to scatter every phonon. The conductivity in grains includes 0.59 W/(m K) of tunnelling, which was calculated again with the walls' scattering added to the modes' widths. The values by axis within one grain include tunnelling.", "Tunnelling isn't calculated again for the mean values without four-phonon scattering and with one isotope of each element, but is held at 0.58 W/(m K).", "By the fitted force constants, the lowest optical mode at Γ is 97 cm⁻¹, moving the atoms mostly perpendicular to c, with 69% of its kinetic energy on In and 21% on Te; and the lowest mode of the waves that double the cell, at Z, is 58 cm⁻¹, moving the atoms mostly perpendicular to c, with 39% of its kinetic energy on In, 30% on Te, 20% on O and 12% on Fe. A mode can be low because its atoms are heavy, so these shares needn't show which atom is held most loosely.", "A separate calculation of its harmonic spectrum, by frozen waves, found no imaginary mode at its own wavevectors."]}, "run_times": {"this_property": ["Drawing of randomly displaced supercells: 3 s on 4 vCPUs (Intel Xeon).", "r²SCAN+U single point, 44 runs (spin-polarised): from 16 s (180 atoms, 1 k-point) to 87 s (180 atoms, 4 k-points) on 16 vCPUs (AMD EPYC), summing to 32 min.", "PBEsol+U single point (36 atoms, 24 k-points, spin-polarised): 42 s on 4 vCPUs (AMD EPYC).", "PBEsol+U single point (36 atoms, 90 k-points, spin-polarised): 43 s on 16 vCPUs (AMD EPYC).", "PBEsol+U relaxation (36 atoms, 24 k-points, spin-polarised, 5 steps): 23 s on 16 vCPUs (AMD EPYC).", "PBEsol+U single point with band energies, 2 runs (36 atoms, 90 k-points, spin-polarised): 48 s (bands at 5 k-points) and 51 s (bands at 66 k-points) on 16 vCPUs (AMD EPYC).", "PBEsol+U DFPT permittivity and Born charges with their ground state (36 atoms, 60 k-points, further k-points of its own for the field's response, spin-polarised): 5.1 min on 16 vCPUs (AMD EPYC).", "phono3py and FourPhonon, phonon Boltzmann transport with three-phonon scattering and randomly sampled four-phonon processes, after a fit of force constants to given forces (18 atoms, 405 three-phonon q-points): 2.9 min on 16 vCPUs (AMD EPYC).", "Together these used 11 vCPU-hours."]}}